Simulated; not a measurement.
{"formula": "Bi12TiO20", "space_group": "I23", "property": "point defect", "of": {"defect": "Bi on Ti's site"}, "method": {"name": "DD-RSH-CAM supercell at one k-point, with the atoms held where r²SCAN left them after a search in PBEsol, and corrected for its size", "program": "VASP 6.6.1, with our DFT code for the band gap and the permittivities, and pydefect 0.10.1 for the correction", "known_error": "This sort of defect wasn't checked systematically, but donors' levels deeper than 0.1 eV were 0.4 eV from measured ones on average, and anion vacancies' 0.2 eV."}, "notes": ["Charges from +1 to −1 were calculated, in a supercell of 66 atoms whose images lie 10.2 Å apart. There, at one mean-value k-point, away from Γ, VASP relaxed twelve defect structures with PBEsol, and then, with r²SCAN, the best at each charge that the defect held. A relaxation stops, often at its first step in the second functional, once it is predicted to gain under 4 meV more in the first or 8 meV in the second, and that gain is counted. One that runs out of steps may have up to 50 meV left. The size correction (after Kumagai and Oba) uses a static permittivity of 42.", "Only the nearest neighbours are listed, so longer bonds may be left out.", "The remaining notes are on the crystal's structure and ground state.", "With spin–orbit coupling a gap in r²SCAN is usually too narrow, so it needn't be nearer the real one than the gap without."], "caution": "Some of these results are doubtful; see the notes after them.", "values": {"host_band_gap_eV": 4.17, "stable_charges": null, "transition_levels": [{"charges": "+1/-1", "above_valence_band_eV": null, "below_conduction_band_eV": null}]}, "structure": {"cell": {"a": 10.216}, "sites": [["Bi", "24f", 0.0159, 0.1769, 0.3189], ["Ti", "2a", 0, 0, 0], ["O", "8c", 0.1932, 0.1932, 0.1932], ["O", "8c", 0.3967, 0.3967, 0.3967], ["O", "24f", 0.0125, 0.3667, 0.7479]], "relaxed_in": "r²SCAN", "starting_structure": "a calculated one from the Materials Project"}, "ground_state": {"method": "r²SCAN", "program": "our DFT code", "energy_above_hull_meV_per_atom": 0, "magnetic_order": "none"}, "notes_on_the_results": {"notes": ["VASP then ran DD-RSH-CAM on two of the defect's structures and on the perfect cell, with the atoms held. Those are the states that were stable in r²SCAN or might become so, and the hybrid hasn't tested any other charge. The valence-band top is the perfect cell's highest level, moved by r²SCAN's step from its k-point to the true top, and the gap of 4.2 eV is DD-RSH-CAM's by our DFT code. These values leave out spin–orbit coupling, which narrows the ground state's gap by 0.29 eV. DD-RSH-CAM's share of exact exchange falls from 100% at short range to 18% at long range, which is the inverse of the crystal's electronic permittivity, and is half way between at 0.4 Å. Where a band edge is made of d levels whose shell isn't full, DD-RSH-CAM's gap can be far too wide: by 1 to 3 eV in the monoxides from MnO to NiO (Liu et al., 2020, J. Phys.: Condens. Matter 32, 015502). In our tests it is 0.7 eV too wide in TiO₂, whose shell is empty, and in LiCoO₂, whose cobalt has no moment, it is 6.5 eV where HSE06 gives 4.2.", "As the Fermi level rises through the gap, the defect's charge seems to go from +1 to −1. (+1/−1) isn't settled: at a charge of 0, the search for a trapped hole found only one that has at most a quarter of its orbital on any one atom, and whose depth this method can't give. Such a carrier can still be a small polaron that one atom shares with its neighbours. By r²SCAN or r²SCAN+rVV10, with the self-interaction taken out, most that we examined had over two thirds of their orbital on seven atoms. Whatever that state's energy, the charges +1 and −1 cross 2.07 eV above the valence-band top and 2.09 eV below the conduction-band bottom, so the acceptor level is at least that deep. The charge of +1 may not be stable at all, since the state at a charge of 0 may lie lower.", "Counting from the valence-band top, the study from r²SCAN's energies, in HSE06's gap of 3.5 eV, has (+1/−1) unsettled at 1.39 eV.", "At a charge of +1, it has 5 O at 2.04 to 2.30 Å, where Ti had 4 O at 1.83 Å, and lies 0.3 Å off the site, and one O atom has moved 0.8 Å towards the defect's site. At a charge of −1, it has 4 O at 2.22 to 2.27 Å, where Ti had 4 O at 1.83 Å.", "The remaining notes are on the crystal's structure and ground state.", "The ground state's band edges weren't searched for again with spin–orbit coupling, so its gap with that may be too wide.", "Without spin–orbit coupling, a wide gap in r²SCAN of an oxide of Bi is typically within about 10% of the measured edge of absorption."]}, "run_times": {"this_property": ["Our DFT code, r²SCAN DFPT permittivity and Born charges with their ground state (33 atoms, 3×3×3 k-mesh, further k-points of its own for the field's response): 57 s on 16 vCPUs (AMD EPYC).", "Our DFT code, RPA@r²SCAN dielectric matrix at one q-point with its ground state (33 atoms, 1 k-point, 2,224 empty bands, 100 eV screening cutoff): 82 s on 16 vCPUs (AMD EPYC).", "Our DFT code, DD-RSH-CAM single point (33 atoms, 3×3×3 k-mesh): 2.1 min on 16 vCPUs (AMD EPYC).", "Our DFT code, DD-RSH-CAM's screened stand-in single point with band energies (33 atoms, 3×3×3 k-mesh, bands at 2 k-points): 3.9 min on 16 vCPUs (AMD EPYC).", "Our DFT code, r²SCAN single point (33 atoms, 5×5×5 k-mesh): 18 s on 16 vCPUs (AMD EPYC).", "Our DFT code, HSE06 single point with band energies (33 atoms, 3×3×3 k-mesh, bands at 2 k-points): 2.4 min on 16 vCPUs (AMD EPYC).", "Our DFT code, r²SCAN single point with band energies (33 atoms, 32 k-points, bands at 4 k-points): 29 s on 4 vCPUs (AMD EPYC).", "Our DFT code, r²SCAN DFPT Γ-point phonons, permittivity and Born charges with their ground state (33 atoms, 3×3×3 k-mesh, further k-points of its own for the field's response): 3.2 min on 16 vCPUs (AMD EPYC).", "pydefect, finite-size charge corrections, 18 runs: 2 to 4 s each on 4 vCPUs (AMD EPYC), summing to 49 s.", "Its runs, timed or not, include those on the perfect crystal, and the semilocal search for the defect's structures."]}}